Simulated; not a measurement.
{"formula": "Co2RhIr", "space_group": "I-4m2", "property": "magnetocrystalline anisotropy and orbital moments", "method": {"name": "r²SCAN with spin–orbit coupling, in the projected form, by second variation, summed by tetrahedra", "program": "dft", "known_error": "On 20 ferromagnetic metals in our tests, given their measured structures and orders, it had the measured easy direction for 16 and the anisotropy constant within a factor of two for 10, but another order can reverse its sign. r²SCAN has no unique form for spins that can tilt. On 60 random magnets with small cells, in the DFT code but with smearing, older PAW data and coarser k-meshes, the spin–orbit part in its multicollinear form, which we trust less, differed from the projected form's by a median of 21%, and had the other sign for 6. In the projected form, second variation came within 10% of self-consistent runs for 56 of the 58 of those that had both."}, "notes": ["With so heavy an element, second variation can be a third off a self-consistent result.", "The anisotropy is for 0 K, and includes the dipolar energy. We haven't tested the orbital moments against measurements.", "An element's sites are numbered as they come in the structure.", "The remaining notes are on the crystal's structure and ground state.", "r²SCAN puts the magnetic metals Cr, Fe and Co too low in energy beside many of their compounds, so one that has been made can seem unstable, most of all where that element is among its competing phases.", "r²SCAN can give a metal moments that are too large, or that the real one lacks, and can choose the wrong order."], "values": {"anisotropy_constant_MJ_per_m3": -25.5, "anisotropy_energy_meV_per_magnetic_atom": -4.0, "easy_plane_at_right_angles_to": "c", "direction_is_clear_of_the_k_point_error": true, "field_that_turns_it_out_of_the_plane_T": 66, "spin_magnetisation_T": 0.97, "orbital_moments_μB": {"spins along c": {"Co1": 0.083, "Co2": 0.092, "Rh": 0.002, "Ir": 0.026}, "spins along a": {"Co1": 0.091, "Co2": 0.104, "Rh": 0.048, "Ir": -0.034}}}, "structure": {"cell": {"a": 3.693, "c": 7.384}, "sites": [["Co", "2a", 0, 0, 0], ["Co", "2c", 0, 0.5, 0.25], ["Rh", "2b", 0, 0, 0.5], ["Ir", "2d", 0, 0.5, 0.75]], "relaxed_in": "r²SCAN", "starting_structure": "a calculated one from the Alexandria database"}, "ground_state": {"method": "r²SCAN", "program": "dft", "energy_above_hull_meV_per_atom": 81, "magnetic_order": "ferromagnetic"}, "notes_on_the_results": {"notes": ["Spin–orbit coupling is added to the collinear state by second variation. In r²SCAN the spin moments within atomic spheres are Co1 1.99, Co2 1.95, Rh 0.14, Ir 0.39 μB. The magnetic atoms are taken to be those of Co1 and Co2.", "The spins lie in the plane at right angles to c. Along c they cost 4.01 meV per magnetic atom more, so K = −25.54 MJ/m³, to within about 0.86 from the k-points and how they are summed.", "In meV per magnetic atom, the energy along a less that along c is made of −3.75 from spin–orbit coupling in second variation with smearing, −0.27 from removing the smearing and +0.01 from the dipolar fields between the atoms (without a sample's shape). Half the change in each element's spin–orbit energy is Co +0.27, Rh +0.38, Ir −4.10. That splits what two elements cause together equally between them, and would add up to the first part if second order were exact.", "Orbital moments are means over a site's atoms, projected on orthogonalised (Löwdin) atomic orbitals, in second variation, and positive where parallel to the atom's spin.", "As a magnet it has no easy axis, and so no magnetic hardness.", "The dipolar part is summed over the spin density of the run without spin–orbit coupling. It leaves out each atom's field on itself, taking an atom to be all the points that lie nearest to it.", "In its projected form, r²SCAN sees the spin density only along the direction that is being tested, so a tilt of the spins away from that direction has no exchange field.", "The finest k-mesh has 6,912 points. The directions' energies are summed on it by tetrahedra, which have no smearing but converge more slowly with the k-mesh. The density, the spin and orbital moments and the elements' shares have a Gaussian smearing of 0.1 eV. The PAW data and the cutoff, of 627 eV, are the defaults of the DFT code.", "The remaining notes are on the crystal's structure and ground state.", "Another structure of this formula, one built by analogy with a form of Mn₂RhIr, in space group Fm-3m, lies 26 meV per atom below the crystal."]}, "run_times": {"this_property": ["r²SCAN single point (4 atoms, 864 k-points, spin-polarised): 14 s on 4 vCPUs (Intel Xeon).", "NumPy and SciPy, dipolar sum over the spin density: 1 s on 4 vCPUs (Intel Xeon).", "r²SCAN single point with force-theorem magnetic anisotropy, continued from the converged state (4 atoms, 864 k-points, 6,912-point k-mesh for the non-self-consistent bands, spin-polarised): 97 s on 4 vCPUs (Intel Xeon).", "Together these used 7.5 vCPU-minutes."]}}